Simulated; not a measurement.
{"formula": "Pb2SnCl8", "space_group": "C2/m", "property": "Mössbauer parameters", "of": {"nucleus": "119Sn"}, "method": {"name": "r²SCAN+rVV10", "program": "dft", "known_error": "In our tests its isomer shifts missed 27 measured ones by 0.12 mm/s on average, and its splittings were typically a quarter off, and too large for tin(II)."}, "notes": ["The parameters are for atoms at rest. Velocities are for the γ ray of 23.87 keV. The splitting has the sign of eQVzz, for the excited level's tabulated quadrupole moment Q of −132 mb (Stone, IAEA, INDC(NDS)-0833, 2021).", "The isomer shift is against CaSnO₃ or SnO₂, from the density at the nucleus by a straight line that is fitted to the measured shifts of 27 sites. How well it ranks similar crystals hasn't been tested.", "Spin–orbit coupling is left out, which can move the gradients at and beside Pb and Sn. In our tests it moved some heavy elements' by next to nothing, and Bi's in Bi₂Se₃ by over half.", "The remaining notes are on the crystal's structure and ground state.", "Without spin–orbit coupling, the gap in r²SCAN+rVV10 of a halide of Tl or Pb is typically about 10% too narrow.", "With spin–orbit coupling a gap in r²SCAN+rVV10 is usually too narrow, so it needn't be nearer the real one than the gap without."], "caution": "The crystal's structure or ground state is in some doubt; see the notes after the results.", "values": {"sites": {"Sn": {"isomer_shift_mm_per_s": 0.75, "quadrupole_splitting_mm_per_s": 0.96, "Vzz_1e21_V_per_m2": -11.5, "asymmetry": 0.16, "Vzz_axis": "towards a neighbouring Cl"}}}, "structure": {"cell": {"a": 12.024, "b": 9.133, "c": 5.9, "beta": 109.42}, "sites": [["Pb", "4i", 0.3527, 0, 0.6506], ["Sn", "2a", 0, 0, 0], ["Cl", "4i", 0.1179, 0, 0.7483], ["Cl", "4i", 0.4076, 0, 0.1904], ["Cl", "8j", 0.1363, 0.1866, 0.255]], "relaxed_in": "r²SCAN+rVV10", "starting_structure": "a calculated one from the Alexandria database"}, "ground_state": {"method": "r²SCAN+rVV10", "program": "dft", "energy_above_hull_meV_per_atom": 32, "magnetic_order": "none"}, "notes_on_the_results": {"notes": ["By Löwdin's projections, Sn's valence shell holds 1.06 s and 1.74 p electrons, of which the p orbital along the axis of Vzz holds 0.59 electrons, and the two across it 0.58 each on average. These counts move charge from anions to cations, so they compare only between sites with like neighbours, and to about 0.03 electron. In our tests an imbalance of under 0.2 electron followed the gradient poorly. In a few test crystals an s electron was worth about +3.6 mm/s of shift, and a p electron −0.4.", "The remaining notes are on the crystal's structure and ground state.", "The crystal's strongest bonds, judged by their lengths, formed layers before its relaxation, and now form a three-dimensional network."]}, "run_times": {"this_property": ["r²SCAN+rVV10 single point with electric field gradients (11 atoms, 120 k-points): 11 s on 16 vCPUs (Intel Xeon).", "r²SCAN+rVV10 single point (11 atoms, 120 k-points): 10 s on 16 vCPUs (Intel Xeon).", "Together these used 5.6 vCPU-minutes."]}}